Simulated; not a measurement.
{"material": "amorphous BeO on 4H-SiC", "family": "amorphous insulators on GaN and silicon carbide", "design": {"channel": "4H-SiC", "host": "Be", "guest": "Be", "share": 0.4, "nitrogen": 0}, "what": "one cell of amorphous BeO", "formula": "Be76O76", "method": "Quenched from the melt with the learned potential PET-MAD, which also gave the vibrations, and relaxed with its cell in r²SCAN (our DFT code). The gap with vibrations is from one snapshot, so its difference from the gap at rest is noisy. A gap is at Γ. It passes over one filled level for every 20 anions, and up to as many empty ones that are spread over fewer than ten atoms. The optical permittivity is from r²SCAN in VASP.", "check_against_measurements": {"summary": "Barriers for holes were compared with 18 photoemission values from three groups, mostly of simple oxides on GaN. A change of insulator within one group's values was 0.63 eV off, against 1.03 eV for predicting no change, but among the metal oxides alone it was hardly better than predicting no change. Barriers for electrons failed the same check (1.6 eV off, no better than no change), and oxynitrides, the interface's own dipole and the other properties are unchecked.", "properties": {"barrier for holes": {"bar": "missed, with an error in a change of 0.63 eV, where 0.5 was allowed and predicting no change gives 1.03", "least_change_taken_as_resolved": "0.65 eV"}}, "failed": {"barrier for electrons": "an error in a change of 1.63 eV, against a bar of 0.50 and 1.60 for predicting no change"}}, "known_limit": "Against 12 measured cases on GaN and SiC, ten of this method's conduction edges were within about 0.8 eV, as often high as low. MgO's was about 3 eV too low, and that of an oxide of Al and Ti 1.5 eV too high. So a change in the barrier for electrons between insulators was no better than predicting none.", "caveats": ["By our own rule, a cell is partly crystallised if its cations' strongest Bragg peak is over half a perfect crystal's. Glassy ones have 0.15 to 0.4 of it, and some lie between.", "The hybrid's gaps of these glasses can miss those of real films by about 2 eV either way. Silica's is 9.9 eV against a measured 8.9 (Afanas'ev and Stesmans, 2000), and MgO's barriers on GaN are 2.3 eV for holes and 0.1 for electrons, against a measured 1.2 and 2.8 (Supardan and colleagues, 2019)."], "quench_ps": 15.6, "partly_crystallised": false, "density_g_cm3": 2.407, "optical_permittivity_zz": 2.672, "gap_ev": {"r2scan": 5.507, "hse06": 6.664, "dielectric_dependent_pbe0": 8.655, "dielectric_dependent_pbe0_with_vibrations": 8.171}, "cations": {"Be": {"anions_around": 3.553, "median_bond_angstrom": 1.598}}, "largest_force_left_ev_angstrom": 0.033, "structure_from_learned_potential": {"lattice_angstrom": [[10.963, 0.0, 0.0], [0.0, 10.963, 0.0], [0.0, 0.0, 10.963]], "sites_fractional": [["Be", 0.4903, 0.4669, 0.1497], ["Be", 0.6429, 0.1633, 0.6549], ["O", 0.5935, 0.9565, 0.209], ["Be", 0.1976, 0.1157, 0.8841], ["Be", 0.6197, 0.6454, 0.3046], ["Be", 0.519, 0.545, 0.4966], ["Be", 0.3309, 0.4022, 0.3081], ["O", 0.9025, 0.2054, 0.4039], ["Be", 0.9266, 0.3188, 0.9233], ["Be", 0.234, 0.754, 0.4584], ["Be", 0.9367, 0.1202, 0.9549], ["O", 0.4009, 0.7272, 0.1638], ["Be", 0.0423, 0.2605, 0.7681], ["Be", 0.414, 0.1727, 0.282], ["O", 0.6392, 0.5222, 0.237], ["O", 0.4292, 0.0766, 0.8238], ["O", 0.7107, 0.7289, 0.2248], ["Be", 0.8827, 0.2495, 0.5407], ["Be", 0.3678, 0.9497, 0.4847], ["Be", 0.7854, 0.1577, 0.3241], ["O", 0.5556, 0.7716, 0.6039], ["O", 0.5111, 0.6577, 0.3945], ["Be", 0.9727, 0.5017, 0.2891], ["O", 0.0417, 0.0142, 0.3063], ["Be", 0.6739, 0.8131, 0.8909], ["O", 0.9872, 0.2507, 0.0365], ["O", 0.2123, 0.4327, 0.3907], ["Be", 0.2173, 0.4499, 0.967], ["Be", 0.8122, 0.5162, 0.9516], ["O", 0.8422, 0.9059, 0.1601], ["Be", 0.7038, 0.874, 0.197], ["O", 0.1063, 0.9899, 0.6003], ["O", 0.3172, 0.0474, 0.6042], ["Be", 0.0441, 0.5337, 0.8549], ["O", 0.5583, 0.0427, 0.6443], ["O", 0.5118, 0.1419, 0.3721], ["Be", 0.9453, 0.9239, 0.2665], ["Be", 0.4833, 0.2098, 0.8359], ["O", 0.7909, 0.1514, 0.615], ["Be", 0.2102, 0.0043, 0.6917], ["Be", 0.8733, 0.759, 0.1953], ["O", 0.0995, 0.7689, 0.492], ["O", 0.5648, 0.7112, 0.8915], ["O", 0.9672, 0.8059, 0.6836], ["O", 0.4149, 0.1263, 0.1483], ["Be", 0.1784, 0.9704, 0.2879], ["O", 0.1229, 0.5584, 0.9846], ["Be", 0.7056, 0.6073, 0.1431], ["Be", 0.9109, 0.7228, 0.9608], ["O", 0.7543, 0.9104, 0.5823], ["O", 0.2613, 0.6658, 0.3553], ["Be", 0.0508, 0.5968, 0.1036], ["O", 0.1787, 0.2166, 0.7903], ["Be", 0.2806, 0.5698, 0.7664], ["Be", 0.7743, 0.0356, 0.5269], ["Be", 0.8649, 0.9386, 0.0086], ["O", 0.2083, 0.9788, 0.8377], ["O", 0.9085, 0.6005, 0.8729], ["O", 0.2407, 0.9326, 0.1687], ["O", 0.6041, 0.2832, 0.5658], ["O", 0.4636, 0.53, 0.022], ["Be", 0.9021, 0.5123, 0.5168], ["Be", 0.1847, 0.5551, 0.321], ["Be", 0.0294, 0.152, 0.349], ["O", 0.6348, 0.9462, 0.8575], ["Be", 0.1784, 0.6821, 0.9176], ["Be", 0.4209, 0.1084, 0.6762], ["Be", 0.3105, 0.2506, 0.023], ["O", 0.1425, 0.621, 0.7737], ["Be", 0.9251, 0.4082, 0.7043], ["O", 0.0816, 0.2422, 0.2396], ["O", 0.3018, 0.4451, 0.8444], ["Be", 0.3447, 0.8493, 0.1217], ["O", 0.5472, 0.3363, 0.1528], ["O", 0.3194, 0.2674, 0.3039], ["O", 0.6944, 0.2937, 0.34], ["Be", 0.4868, 0.7807, 0.4728], ["Be", 0.6467, 0.377, 0.2379], ["Be", 0.0025, 0.7113, 0.4068], ["Be", 0.5895, 0.5744, 0.9334], ["Be", 0.8298, 0.3417, 0.3657], ["O", 0.6364, 0.5365, 0.5746], ["O", 0.9261, 0.5394, 0.6491], ["Be", 0.7081, 0.4051, 0.5916], ["Be", 0.383, 0.6442, 0.2823], ["O", 0.4167, 0.2625, 0.7071], ["Be", 0.6432, 0.6641, 0.6406], ["O", 0.3846, 0.6461, 0.7208], ["Be", 0.4497, 0.4263, 0.9114], ["Be", 0.6055, 0.9124, 0.5704], ["O", 0.8001, 0.3788, 0.9448], ["O", 0.3156, 0.7058, 0.9414], ["Be", 0.8244, 0.8227, 0.6646], ["Be", 0.7417, 0.1267, 0.0883], ["O", 0.7223, 0.054, 0.3975], ["O", 0.4022, 0.9431, 0.0218], ["Be", 0.5258, 0.9688, 0.7751], ["O", 0.9941, 0.2924, 0.6268], ["O", 0.0024, 0.9957, 0.9751], ["Be", 0.0931, 0.9193, 0.9123], ["Be", 0.9315, 0.2715, 0.1751], ["Be", 0.4115, 0.7711, 0.6584], ["Be", 0.694, 0.3634, 0.8426], ["O", 0.2239, 0.136, 0.02], ["O", 0.2222, 0.3508, 0.0599], ["O", 0.1391, 0.1944, 0.4571], ["Be", 0.5839, 0.0141, 0.3505], ["O", 0.3938, 0.5042, 0.2461], ["Be", 0.1211, 0.2505, 0.0973], ["Be", 0.3634, 0.9546, 0.8781], ["O", 0.6526, 0.1974, 0.8072], ["O", 0.8917, 0.3967, 0.2488], ["Be", 0.4784, 0.3388, 0.6038], ["O", 0.2198, 0.3699, 0.6189], ["Be", 0.1199, 0.2866, 0.5643], ["O", 0.7109, 0.5833, 0.0122], ["O", 0.579, 0.4482, 0.8499], ["O", 0.8115, 0.82, 0.9416], ["Be", 0.1837, 0.2764, 0.3398], ["Be", 0.2761, 0.3207, 0.7431], ["O", 0.7562, 0.7067, 0.7097], ["O", 0.4348, 0.2794, 0.9552], ["O", 0.9245, 0.195, 0.8278], ["O", 0.822, 0.1725, 0.1889], ["Be", 0.6733, 0.0742, 0.908], ["Be", 0.1961, 0.0617, 0.5026], ["O", 0.0885, 0.5442, 0.2229], ["Be", 0.5128, 0.2259, 0.0742], ["O", 0.802, 0.0693, 0.9763], ["O", 0.9566, 0.5761, 0.4088], ["Be", 0.429, 0.729, 0.8422], ["Be", 0.516, 0.0203, 0.1034], ["O", 0.4182, 0.8632, 0.7766], ["O", 0.6058, 0.1221, 0.0378], ["Be", 0.3976, 0.6545, 0.0438], ["O", 0.9351, 0.6756, 0.0959], ["O", 0.8249, 0.3938, 0.4988], ["O", 0.5174, 0.9195, 0.4442], ["Be", 0.8051, 0.2157, 0.748], ["Be", 0.8606, 0.6215, 0.7376], ["O", 0.013, 0.3972, 0.8275], ["O", 0.9439, 0.7917, 0.313], ["Be", 0.6024, 0.2303, 0.4273], ["O", 0.7805, 0.3644, 0.7189], ["Be", 0.305, 0.0388, 0.094], ["Be", 0.0536, 0.8633, 0.5832], ["Be", 0.0555, 0.7367, 0.7685], ["O", 0.0701, 0.7811, 0.905], ["Be", 0.2849, 0.4285, 0.5144], ["O", 0.425, 0.4415, 0.519], ["O", 0.3465, 0.8054, 0.5297], ["O", 0.2616, 0.9883, 0.3975]]}, "structure_after_r2scan": {"lattice_angstrom": [[10.802, -0.042, -0.021], [-0.042, 10.911, 0.018], [-0.021, 0.018, 11.128]], "sites_fractional": [["Be", 0.4617, 0.4579, 0.1434], ["Be", 0.6429, 0.161, 0.6536], ["O", 0.5895, 0.9597, 0.2084], ["Be", 0.1996, 0.115, 0.88], ["Be", 0.6271, 0.6473, 0.3104], ["Be", 0.5208, 0.5412, 0.487], ["Be", 0.3484, 0.4082, 0.3381], ["O", 0.9042, 0.2043, 0.4055], ["Be", 0.9282, 0.3184, 0.922], ["Be", 0.2313, 0.7561, 0.4582], ["Be", 0.9397, 0.1205, 0.9555], ["O", 0.4038, 0.7291, 0.1618], ["Be", 0.0434, 0.2588, 0.7664], ["Be", 0.412, 0.1809, 0.2749], ["O", 0.659, 0.5228, 0.2572], ["O", 0.428, 0.0774, 0.8214], ["O", 0.7093, 0.7323, 0.2233], ["Be", 0.8842, 0.2487, 0.5402], ["Be", 0.3663, 0.9492, 0.4879], ["Be", 0.7865, 0.1604, 0.3242], ["O", 0.555, 0.7693, 0.6042], ["O", 0.5134, 0.6594, 0.3954], ["Be", 0.975, 0.503, 0.2905], ["O", 0.0417, 0.0159, 0.3054], ["Be", 0.6715, 0.8149, 0.8972], ["O", 0.989, 0.253, 0.0365], ["O", 0.2075, 0.437, 0.3961], ["Be", 0.2209, 0.4456, 0.9686], ["Be", 0.8102, 0.5156, 0.9571], ["O", 0.8408, 0.9081, 0.1578], ["Be", 0.7001, 0.8749, 0.1938], ["O", 0.1015, 0.9928, 0.5985], ["O", 0.3161, 0.0483, 0.6033], ["Be", 0.0427, 0.5319, 0.8575], ["O", 0.5585, 0.0391, 0.6448], ["O", 0.5041, 0.1378, 0.3644], ["Be", 0.9465, 0.9247, 0.2619], ["Be", 0.4884, 0.2101, 0.8332], ["O", 0.7934, 0.15, 0.6181], ["Be", 0.2059, 0.0082, 0.6899], ["Be", 0.8727, 0.7594, 0.1913], ["O", 0.0951, 0.7706, 0.4918], ["O", 0.562, 0.7124, 0.9019], ["O", 0.9681, 0.8069, 0.6865], ["O", 0.4073, 0.1393, 0.14], ["Be", 0.179, 0.9699, 0.2897], ["O", 0.1229, 0.5538, 0.9854], ["Be", 0.7082, 0.6032, 0.1519], ["Be", 0.9125, 0.723, 0.9598], ["O", 0.7569, 0.9085, 0.5778], ["O", 0.2625, 0.6716, 0.3545], ["Be", 0.0515, 0.5948, 0.1032], ["O", 0.1807, 0.2134, 0.7846], ["Be", 0.2784, 0.5662, 0.7669], ["Be", 0.7753, 0.0378, 0.5296], ["Be", 0.8655, 0.939, 0.0086], ["O", 0.2061, 0.977, 0.8336], ["O", 0.9048, 0.5985, 0.8728], ["O", 0.2426, 0.934, 0.1719], ["O", 0.6049, 0.275, 0.5598], ["O", 0.4517, 0.5271, 0.0217], ["Be", 0.9027, 0.513, 0.5165], ["Be", 0.1924, 0.5554, 0.3158], ["Be", 0.0315, 0.1534, 0.3483], ["O", 0.6345, 0.9476, 0.8594], ["Be", 0.1776, 0.68, 0.9188], ["Be", 0.4201, 0.1082, 0.6765], ["Be", 0.32, 0.2409, 0.0309], ["O", 0.1416, 0.6207, 0.7773], ["Be", 0.9265, 0.4079, 0.7027], ["O", 0.085, 0.2428, 0.2385], ["O", 0.3009, 0.4418, 0.8439], ["Be", 0.347, 0.8518, 0.1227], ["O", 0.5446, 0.3435, 0.1538], ["O", 0.3233, 0.2769, 0.3077], ["O", 0.6944, 0.2911, 0.3376], ["Be", 0.4842, 0.7787, 0.4757], ["Be", 0.6431, 0.3817, 0.2442], ["Be", 0.001, 0.7126, 0.4035], ["Be", 0.5889, 0.5745, 0.9395], ["Be", 0.8297, 0.3437, 0.3656], ["O", 0.6311, 0.5309, 0.5739], ["O", 0.927, 0.5394, 0.648], ["Be", 0.7068, 0.4, 0.5888], ["Be", 0.3852, 0.6501, 0.281], ["O", 0.4196, 0.264, 0.7019], ["Be", 0.6403, 0.6593, 0.639], ["O", 0.3851, 0.6436, 0.7245], ["Be", 0.4481, 0.4258, 0.9078], ["Be", 0.6057, 0.9104, 0.5696], ["O", 0.8002, 0.378, 0.9427], ["O", 0.3144, 0.7111, 0.9424], ["Be", 0.8238, 0.8199, 0.6634], ["Be", 0.7452, 0.126, 0.0901], ["O", 0.7109, 0.0683, 0.4072], ["O", 0.4014, 0.947, 0.0214], ["Be", 0.5265, 0.9682, 0.7743], ["O", 0.9955, 0.2914, 0.6271], ["O", 0.0041, 0.9945, 0.9755], ["Be", 0.0924, 0.9178, 0.9102], ["Be", 0.9353, 0.2713, 0.1767], ["Be", 0.4105, 0.7684, 0.6605], ["Be", 0.6954, 0.369, 0.8402], ["O", 0.2209, 0.1332, 0.0141], ["O", 0.2326, 0.3475, 0.0621], ["O", 0.1421, 0.1973, 0.4565], ["Be", 0.5749, 0.0119, 0.3484], ["O", 0.3909, 0.5074, 0.2512], ["Be", 0.1246, 0.2516, 0.0971], ["Be", 0.3624, 0.9542, 0.8766], ["O", 0.6516, 0.1957, 0.8063], ["O", 0.8962, 0.3951, 0.2509], ["Be", 0.477, 0.3303, 0.5894], ["O", 0.2203, 0.3748, 0.6217], ["Be", 0.122, 0.287, 0.5641], ["O", 0.7073, 0.577, 0.0226], ["O", 0.5802, 0.4541, 0.8518], ["O", 0.8106, 0.8197, 0.9434], ["Be", 0.186, 0.2839, 0.3388], ["Be", 0.2786, 0.3208, 0.7422], ["O", 0.7544, 0.703, 0.7075], ["O", 0.4404, 0.2795, 0.9512], ["O", 0.9256, 0.1936, 0.8288], ["O", 0.8258, 0.1688, 0.1913], ["Be", 0.674, 0.0758, 0.9087], ["Be", 0.1938, 0.0622, 0.501], ["O", 0.0911, 0.5468, 0.2224], ["Be", 0.5199, 0.2348, 0.069], ["O", 0.8031, 0.0709, 0.9778], ["O", 0.9539, 0.5774, 0.4078], ["Be", 0.4279, 0.7293, 0.8439], ["Be", 0.5139, 0.0265, 0.1019], ["O", 0.4186, 0.8619, 0.7769], ["O", 0.6074, 0.1256, 0.0393], ["Be", 0.3994, 0.6592, 0.0417], ["O", 0.9343, 0.6739, 0.094], ["O", 0.8252, 0.3924, 0.4987], ["O", 0.5162, 0.9175, 0.4452], ["Be", 0.8053, 0.2147, 0.7491], ["Be", 0.8579, 0.6166, 0.7377], ["O", 0.0146, 0.3961, 0.8254], ["O", 0.9463, 0.7916, 0.3065], ["Be", 0.6124, 0.2075, 0.423], ["O", 0.7794, 0.364, 0.7174], ["Be", 0.2999, 0.0384, 0.0906], ["Be", 0.0505, 0.8637, 0.5836], ["Be", 0.0547, 0.7365, 0.7708], ["O", 0.0667, 0.7788, 0.9068], ["Be", 0.2782, 0.4355, 0.5169], ["O", 0.4225, 0.4331, 0.4974], ["O", 0.3438, 0.8036, 0.5343], ["O", 0.2593, 0.9843, 0.4006]]}, "run_times": ["r²SCAN and HSE06 on the channel's crystal in our DFT code (8 atoms): 8 s on 16 vCPUs (Intel Xeon).", "melt, quench and vibrations of the glass with PET-MAD, 6 runs (152 atoms): 3,662 to 5,825 s each on 4 vCPUs (AMD EPYC).", "r²SCAN relaxation of the glass in our DFT code, 6 runs (152 atoms): 61 to 230 s each on 16 vCPUs (AMD EPYC, Intel Xeon).", "levels of the glass in our DFT code, once with HSE06 and twice with dielectric-dependent PBE0, 6 runs (152 atoms): 126 to 235 s each on 16 vCPUs (AMD EPYC, Intel Xeon).", "melt and quench of the insulator on the channel with PET-MAD, 10 runs (322 atoms): 1,888 to 2,488 s each on 16 vCPUs (AMD EPYC).", "r²SCAN relaxation of the stack in our DFT code, 10 runs (418 atoms): 136 to 324 s each on 16 vCPUs (AMD EPYC)."]}